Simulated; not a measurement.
{"material": "amorphous Sn₃₆In₃₄Hf₃₀ oxide", "family": "amorphous oxide semiconductors", "design": {"base": "Sn", "second": "In", "second_percent": 34, "third": "Hf", "third_percent": 30, "fourth": null, "fourth_percent": 0}, "nominal_atomic_percent": {"Hf": 10.6, "In": 12.01, "O": 64.66, "Sn": 12.72}, "method": "One cell of this glass, which learned potentials quenched from the melt and DFT then relaxed. One cell's values scatter about the glass's. Springs kept the hot anions from pairing. So fast a quench leaves more disorder than a real glass has, and the composition may really crystallise or unmix. VASP then calculated the cells in r²SCAN+rVV10 at one k-point, without spin. A cell counts as relaxed if no force is over 0.15 eV/Å. A learned potential proposes how the ions follow a strain or a field, and directions in which it slides are pinned. That can leave one cell's modulus a fifth too high. The moduli are Voigt's averages, an upper bound. Neighbours are counted within 1.32 times the cation's usual distance to its three nearest anions, and their means are over the cations. The mean bond length averages each kind of bond's median. The formation energy is from the elements' crystals and molecules, whose runs had their own cutoff and k-meshes, with no correction. The electrons' responses are plain r²SCAN's. ε∞ is from our DFT code, by perturbation theory on a 3×3×3 mesh, with the cells as VASP had relaxed them. The ions' part of κ is VASP's, with Born charges from a finite field at one k-point. The spectrum is VASP's, of independent electrons on a 3×3×3 mesh, with the empty bands raised by HSE06's shift. Tauc's line is fitted where α is 30,000 to 200,000 per cm, and no gap is given where it ends well below the cells' lowest transitions. The index is at 633 nm, from our DFT code's ε∞, with that spectrum's dispersion.", "check_against_measurements": {"summary": "Against measurements on dense films and bulk glasses of oxides and oxynitrides, this method's mean error, and its root-mean-square error in a change, were: density 1% low and 5% (45 cases); Young's modulus 18% low and 21% (29 cases); index 1% high and 3% (34 cases); dielectric constant κ 3% low and 37% (76 cases); Tauc gap 13% low and 23% (31 cases, and 1 with no value). Over amorphous materials of all sorts, they were 1% high and 2% for 50 bond lengths, and 1% high and 13% for 53 coordination numbers. No formation energy or thermal conductivity was compared. Those cases had ε∞ from VASP's finite field at one k-point, so the index and κ with our DFT code's ε∞ haven't been compared with measurements.", "properties": {"density": {"bar": "met", "least_change_taken_as_resolved": "12%"}, "Young's modulus": {"bar": "missed, with an error in a change of 21% (23% among films), against a bar of 11% and 64% for predicting no change", "least_change_taken_as_resolved": "26%"}, "refractive index": {"bar": "missed, with an error in a change of 4.1% among films, against a bar of 3.5% and 19% for predicting no change", "least_change_taken_as_resolved": "7%"}, "dielectric constant κ": {"bar": "missed, with an error in a change of 37% (45% among films), against a bar of 15% and 90% for predicting no change", "least_change_taken_as_resolved": "57%"}, "mean bond length": {"bar": "missed, with an error in a change of 2.7% among films, against a bar of 2% and 22% for predicting no change", "least_change_taken_as_resolved": "4%"}, "mean coordination number": {"bar": "missed, with an error in a change of 13% (15% among films), against a bar of 10% and 69% for predicting no change", "least_change_taken_as_resolved": "17%"}}}, "atoms_in_the_cell": {"Hf": 11, "In": 12, "O": 66, "Sn": 13}, "density_g_per_cm3": 7.46, "mean_coordination": 6.083, "mean_bond_length_angstrom": 2.115, "formation_energy_ev_per_atom": -2.378, "static_dielectric_constant": 16.744, "refractive_index": 2.099, "electronic_dielectric_constant": 4.242, "hse06_gap_between_levels_at_gamma_ev": 2.977, "failures": ["It gave no elastic constants. They came out unstable, which this method's noise can cause."], "structure_from_the_learned_potential": {"cubic_cell_side_angstrom": 11.114, "positions_angstrom": {"Hf": [[6.159, 6.749, 4.085], [8.867, 4.33, 5.215], [2.813, 7.903, 1.923], [0.385, 6.154, 8.34], [0.966, 9.124, 10.443], [8.393, 5.994, 9.283], [7.819, 2.446, 8.222], [10.37, 2.597, 2.896], [9.735, 7.158, 3.91], [0.144, 5.587, 0.477], [4.508, 9.531, 3.877]], "In": [[9.486, 9.079, 8.52], [1.217, 4.65, 5.354], [8.883, 8.058, 0.772], [4.076, 10.593, 0.036], [1.637, 10.864, 2.691], [5.56, 5.365, 0.666], [2.52, 4.687, 2.352], [9.537, 0.628, 0.166], [6.226, 8.421, 8.979], [4.884, 1.452, 2.726], [5.931, 5.124, 7.369], [7.135, 10.072, 5.95]], "O": [[1.557, 4.012, 0.609], [7.725, 3.923, 6.763], [8.188, 8.066, 9.891], [7.221, 1.09, 6.839], [1.215, 9.419, 1.313], [8.055, 1.644, 10.13], [4.21, 9.632, 1.844], [11.021, 8.367, 4.652], [10.43, 10.24, 10.071], [10.986, 1.914, 10.184], [8.899, 1.173, 2.21], [6.144, 10.876, 3.405], [2.894, 8.297, 10.963], [6.976, 6.707, 7.924], [7.597, 9.528, 7.806], [1.302, 6.633, 6.567], [10.071, 3.885, 1.252], [3.481, 0.999, 7.373], [10.264, 5.1, 9.733], [0.523, 4.236, 7.411], [2.879, 0.955, 1.114], [4.742, 3.369, 6.946], [8.333, 10.09, 0.862], [6.709, 5.934, 2.375], [1.321, 6.476, 1.935], [10.781, 7.552, 10.984], [8.103, 6.26, 4.749], [10.403, 9.964, 6.818], [4.483, 7.532, 3.263], [6.82, 3.652, 1.094], [0.86, 3.637, 3.368], [5.469, 6.927, 10.365], [5.035, 10.473, 6.183], [2.501, 9.053, 3.654], [8.502, 8.54, 2.954], [4.643, 3.558, 10.758], [5.533, 5.294, 5.284], [2.923, 5.303, 4.376], [0.779, 1.162, 6.945], [8.054, 6.04, 0.164], [3.383, 0.385, 3.957], [2.188, 2.565, 9.349], [9.631, 1.847, 7.676], [0.608, 0.473, 4.432], [2.338, 9.928, 6.394], [9.784, 6.324, 2.073], [10.466, 5.467, 4.944], [3.678, 6.049, 1.073], [0.283, 1.248, 1.62], [2.391, 10.518, 9.655], [8.683, 10.844, 4.769], [2.527, 2.856, 5.494], [4.04, 5.247, 8.52], [5.148, 10.244, 9.388], [9.93, 2.504, 5.01], [4.031, 8.086, 8.241], [5.654, 2.005, 8.853], [7.279, 4.205, 9.231], [4.192, 3.433, 2.783], [5.595, 0.883, 0.833], [5.409, 2.171, 4.744], [6.198, 8.591, 4.815], [9.696, 6.934, 7.943], [8.534, 3.745, 3.378], [1.652, 6.055, 9.918], [0.76, 8.34, 8.462]], "Sn": [[1.523, 2.098, 0.21], [3.969, 3.272, 8.882], [10.169, 0.655, 5.873], [0.349, 2.49, 8.34], [8.042, 10.564, 2.805], [5.302, 1.369, 6.586], [3.546, 6.783, 9.81], [4.21, 3.812, 4.807], [2.259, 0.859, 5.636], [0.834, 8.6, 6.363], [6.3, 2.336, 10.835], [3.591, 10.069, 8.042], [8.331, 4.818, 1.718]]}}, "structure_relaxed_by_dft": {"cubic_cell_side_angstrom": 10.976, "positions_angstrom": {"Hf": [[6.231, 6.915, 3.857], [8.879, 4.376, 5.36], [2.684, 7.733, 2.041], [0.471, 6.103, 8.137], [1.083, 8.724, 10.235], [7.924, 5.659, 8.855], [7.751, 2.408, 8.188], [10.231, 2.458, 2.984], [9.456, 7.133, 3.938], [10.963, 5.369, 0.34], [4.149, 9.41, 4.218]], "In": [[9.479, 8.836, 8.324], [1.296, 4.745, 5.16], [8.823, 7.765, 0.533], [3.986, 10.349, 0.146], [1.578, 10.728, 2.575], [5.302, 4.931, 0.875], [2.36, 4.565, 2.258], [9.528, 0.464, 0.177], [6.213, 8.387, 8.888], [4.701, 1.365, 2.637], [4.753, 6.43, 6.787], [7.023, 9.696, 5.73]], "O": [[1.552, 3.973, 0.467], [8.283, 4.2, 7.28], [8.016, 7.798, 9.65], [7.287, 1.357, 6.55], [1.125, 9.111, 1.309], [7.977, 1.378, 10.022], [3.576, 9.782, 2.156], [10.717, 8.455, 4.473], [10.331, 9.843, 10.035], [10.926, 1.692, 9.996], [8.746, 1.114, 2.162], [5.935, 10.521, 3.545], [3.164, 8.301, 0.004], [6.561, 6.574, 7.737], [7.596, 9.408, 7.62], [1.501, 6.636, 6.367], [10.002, 3.756, 1.33], [3.504, 1.14, 7.225], [10.773, 4.537, 9.402], [0.478, 4.29, 7.023], [2.936, 1.054, 1.059], [4.922, 3.466, 6.735], [8.438, 9.667, 1.173], [6.678, 5.9, 2.167], [1.17, 6.331, 1.836], [10.604, 7.266, 10.577], [7.929, 6.115, 4.842], [10.394, 9.872, 6.68], [4.604, 7.71, 2.988], [6.73, 3.38, 1.232], [0.871, 3.535, 3.374], [5.619, 6.509, 10.287], [5.076, 10.437, 6.199], [2.317, 8.568, 3.998], [7.748, 8.415, 3.702], [4.531, 3.366, 10.555], [5.441, 5.456, 5.058], [2.971, 5.401, 4.123], [0.783, 1.327, 6.901], [8.636, 5.559, 10.869], [3.265, 0.429, 4.017], [2.22, 2.661, 9.113], [9.553, 1.748, 7.721], [0.538, 0.604, 4.316], [2.508, 9.878, 6.215], [9.446, 6.44, 2.085], [10.37, 5.551, 4.823], [3.557, 5.974, 1.022], [0.316, 1.193, 1.569], [2.367, 10.32, 9.509], [8.549, 10.763, 4.749], [2.642, 3.027, 5.372], [3.71, 5.271, 8.307], [5.124, 10.118, 9.353], [9.782, 2.509, 5.055], [4.058, 7.991, 8.133], [5.614, 1.845, 8.66], [7.056, 3.885, 9.463], [4.206, 3.497, 2.559], [5.618, 0.686, 0.884], [5.403, 2.184, 4.486], [5.433, 8.127, 5.389], [9.54, 6.61, 7.853], [8.523, 3.778, 3.447], [1.695, 6.5, 9.788], [0.694, 8.258, 8.151]], "Sn": [[1.57, 2.058, 0.07], [4.056, 3.279, 8.573], [9.994, 0.701, 5.936], [0.288, 2.744, 8.301], [7.827, 10.456, 2.88], [5.357, 1.474, 6.383], [3.67, 6.63, 9.904], [4.31, 3.89, 4.617], [2.177, 1.097, 5.571], [0.983, 8.573, 5.993], [6.248, 2.186, 10.674], [3.631, 10.109, 7.934], [8.226, 4.652, 1.675]]}}, "run_times": ["r²SCAN response to a field in our DFT code, 4 runs (99 to 102 atoms): 33 to 34 s each on one H100."]}